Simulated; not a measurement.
{"formula": "Ba3Pt", "space_group": "Cmcm", "property": "orbital make-up of the electronic states", "method": {"name": "r²SCAN+rVV10, with Löwdin's projections of the states", "program": "our DFT code", "known_error": "In our tests on 61 crystals, our DFT code and VASP agreed within 0.05 eV on a centre and 1 point on a share nine times in ten, but another choice of orbitals often changes a share by 10 to 60% of itself, and typically moves a centre by 0.1 eV, or by 0.3 for an early metal's d and 0.7 for a metal's p."}, "notes": ["Our DFT code projects the states on free atoms' orbitals, made orthogonal by Löwdin's method, and our own script averages over energy, so counts and shares are approximate.", "A shell's centre is the mean energy of the middle 80% of its filled states, over all its element's atoms, and its marks are the means around their 10% and 90% points. Its count includes its share of the bonds, so a formally empty shell has one too.", "Energies are from the Fermi level, and states are counted down to −12 eV, or −17 for Ba 5p. A shell may have gaps between its marks, so its centre is a mean and needn't be a level. Weight in a distant band can pull a mark far out, and the centre too.", "Densities of states are of both spins, and are converged to about 5%, except beside narrow peaks and in dips. Those at the Fermi level are averaged over about 0.1 eV, so beside a steep edge they take in its tail.", "The rest of the states lies in shells that aren't named, such as most elements' outer s, or in no orbital, as between the atoms. Most metals' empty p shells aren't projected on, so their neighbours' counts and shares take in part of that weight.", "The empty d shell of Ba is projected on for the shares, and not for the counts.", "The d shell of Ba is wide enough to take in part of the neighbours' states, so its weight at the Fermi level can be too high.", "These states are calculated without spin–orbit coupling, which would split Ba 5p and Pt 5d."], "caution": "The crystal's structure or ground state is in some doubt; see the notes after the results.", "values": {"filled_shells": {"Ba 5p": {"electrons_per_atom": 6.0, "centre_eV": -14.36, "lower_mark_eV": -14.8, "upper_mark_eV": -14.1}, "Pt 5d": {"electrons_per_atom": 9.5, "centre_eV": -2.91, "lower_mark_eV": -3.1, "upper_mark_eV": -2.8}}, "states_at_the_fermi_level_per_eV_per_atom": 0.61, "mean_states_per_eV_per_atom_in_ranges_from_the_fermi_level": {"−1.5 to 0 eV": 0.65, "−0.3 to 0 eV": 0.75, "0 to 0.3 eV": 0.97, "0 to 1.5 eV": 1.42}, "shares_at_the_fermi_level_percent": {"Ba 5d": 79, "Pt 5d": 3, "the rest": 17}, "states_at_the_fermi_level_per_eV_per_atom_of_its_element": {"Ba 5d": 0.65, "Pt 5d": 0.083}}, "structure": {"cell": {"a": 4.375, "b": 14.786, "c": 10.746}, "sites": [["Ba", "4c", 0, 0.093, 0.25], ["Ba", "8f", 0, 0.3497, 0.075], ["Pt", "4c", 0, 0.7404, 0.25]], "relaxed_in": "r²SCAN+rVV10", "starting_structure": "a calculated one from the Open Quantum Materials Database"}, "ground_state": {"method": "r²SCAN+rVV10", "program": "our DFT code", "energy_above_hull_meV_per_atom": 63, "magnetic_order": "none"}, "notes_on_the_results": {"notes": ["Within 1.5 eV of the Fermi level the density of states, per eV and atom and averaged over about 0.1 eV, is highest (1.76) at +1.40 eV. Within 1.5 eV of the Fermi level it is lowest (0.12) at the lower end of that range.", "The remaining notes are on the crystal's structure and ground state.", "The crystal lies 63 meV per atom above another structure of this formula, one from our own calculations in space group R-3."]}, "run_times": {"this_property": ["Our DFT code, r²SCAN+rVV10 single point with density of states, 2 runs (8 atoms, 324 k-points, 1,536-point k-mesh for the density of states): 30 to 55 s each on 16 vCPUs.", "Of these, the runs added for the analysis of the shells (methods run: r²SCAN+rVV10) used 8.0 vCPU-minutes.", "Of these, the runs added for the analysis of the Fermi level (methods run: r²SCAN+rVV10) used 15 vCPU-minutes.", "A calculation may also rest on runs that weren't added for it."]}}